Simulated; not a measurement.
{"formula": "LaNi2Si", "space_group": "Cmcm", "property": "optical response and colour of a metal", "method": {"name": "r²SCAN", "program": "dft", "known_error": "In our tests on 21 metals, its reflectance near 633 nm missed the measured one by 4 percentage points in the median, but by 19 to 28 in copper, TiN and AuAl₂, and in an earlier test by 38 in VN."}, "notes": ["The spectrum is that of independent particles, without local fields or spin–orbit coupling. The free electrons' damping isn't calculated, but taken as 0.1 eV. The transitions between bands are smeared by 0.1 eV, and their lifetimes, which would smooth peaks and dips, are left out.", "A reflectance is a flat surface's at normal incidence, and the colour is that of its mirror reflection in daylight. They and ε are means over polarisations. The film is free-standing and has that mean ε, and the sunlight is AM1.5G. The sphere is far smaller than the wavelength, and a value for a range is a mean over photon energy.", "r²SCAN misplaces the f levels of La, so the transitions from or to them are unreliable.", "The lowest plasmon is taken as the first energy at which ε₁ rises through zero with an ε₂ under 2, or under 5 if that zero is sharp. The strongest peak of energy loss can lie far higher. Over 8 eV ε₁ often grazes zero, so the plasmon can be many eV wide, and another zero could have counted. Its energy hasn't been tested against measurement."], "values": {"unscreened_plasma_energy_of_free_electrons_eV": 3.96, "least_unscreened_plasma_energy_over_polarisations_eV": 3.17, "polarisation_of_plasmon_and_onset": "along c", "lowest_plasmon_eV": 13.61, "interband_onset_eV": null, "reflectance_percent": {"450 nm": 48, "550 nm": 55, "633 nm": 54, "650 nm": 54}, "permittivity_at_633_nm": {"ε1": -1.1, "ε2": 18}, "interband_ε2": {"0.5 eV": 69, "0.75 eV": 39, "1 eV": 26, "1.25 eV": 26, "1.5 eV": 19, "2 eV": 18, "3 eV": 11, "5 eV": 7.2}, "plasmonic_quality_−ε1/ε2_at_633_nm": 0.06, "colour_CIELAB": {"L*": 78, "a*": -3, "b*": 5, "C*": 6}, "sunlight_absorbed_by_an_opaque_piece_percent": 42, "daylight_through_a_10_nm_film_percent": 26, "width_of_hyperbolic_range_eV": 0.0, "absorption_of_a_small_sphere_in_water_um2_per_um3": {"400 to 700 nm": 19, "700 to 1350 nm": 6.3}, "mean_interband_ε2_from_800_to_2500_nm": 32}, "structure": {"cell": {"a": 4.035, "b": 17.114, "c": 3.981}, "sites": [["La", "4c", 0, 0.1022, 0.25], ["Ni", "4c", 0, 0.4579, 0.25], ["Ni", "4c", 0, 0.7515, 0.25], ["Si", "4c", 0, 0.3172, 0.25]], "relaxed_in": "r²SCAN", "starting_structure": "a calculated one from the Open Quantum Materials Database"}, "ground_state": {"method": "r²SCAN", "program": "dft", "energy_above_hull_meV_per_atom": 40, "magnetic_order": "none"}, "notes_on_the_results": {"notes": ["The free electrons' plasma energy is 3.96 eV (4.1 along a, 3.2 along b and 4.5 along c). The plasmon is given for light polarised along c, where the crystal conducts best. That polarisation's ε₁ first rises through zero at 5.84 eV, but with an ε₂ of 5.4 that is too damped to count as a plasmon. The lowest zero that is sharp, or has little loss, is the plasmon at 13.61 eV.", "For light polarised along c, the ε₂ of the transitions between bands is already over 1 at 0.3 eV, the lowest energy that is looked at, so no onset is given. A clear window, in which it stays under 1 just above the plasmon, is looked for only where the plasmon lies under 5 eV.", "At 633 nm, by axis, ε is 5.8 + 20i along a, −3.2 + 16i along b and −5.7 + 19i along c. Depending on the polarisation, it reflects 49% along a, 54% along b and 59% along c, a contrast of 10 points.", "The absorption of a small sphere of it in water has no strong, clear peak between 0.5 and 5 eV, but rises to 65 μm² per μm³ by 5 eV. The sphere's plasmon needs ε₁ near −3.5 and a small ε₂.", "From 1.19 eV to 2.23 eV, ε₁ is negative for one polarisation and positive for another, and that is the widest of several such stretches. But to count as hyperbolic it has to be larger in size than ε₂ in both, and no such range is 0.05 eV wide. Within that stretch it comes nearest at 1.95 eV, where ε is 5.8 + 19i along a, −3.3 + 16i along b and −5.7 + 19i along c.", "The remaining notes are on the crystal's structure and ground state.", "The crystal lies 40 meV per atom above another structure of this formula, a measured one (COD 7245810) in space group R-3m."]}, "run_times": {"this_property": ["r²SCAN single point with independent-particle optics (8 atoms, 448 k-points, 224-point k-mesh for the optics, 140 bands, k·p interpolation between the k-points): 2.2 min on 4 vCPUs (Intel Xeon)."]}}